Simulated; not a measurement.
{"formula": "KAg2PS4", "space_group": "I-42m", "property": "relaxed structure and ground state", "method": {"name": "PBE+D3", "program": "dft", "in_general": "The crystal is relaxed with density functional theory in a plane-wave PAW code, using PBE+D3, with spin. That is PBE, a GGA functional, with the D3(BJ) correction for dispersion forces. DFT starts from a learned potential's guess (PET-MAD or PET-OMat) where that lies near the starting structure, and from the starting structure too where the guess goes far. A few collinear magnetic orders are tried wherever a moment survives, and the relaxation keeps the starting symmetry unless such an order lowers it. All this is at 0 K, for perfectly ordered crystals, without zero-point energy, spin–orbit coupling or a Hubbard U."}, "values": {"volume_Å3_per_atom": 21.94, "density_g_per_cm3": 3.92, "formation_energy_eV_per_atom": -0.509, "band_gap_eV": 1.1, "least_direct_gap_eV": 1.61, "magnetic_order": "none"}, "structure": {"cell": {"a": 6.596, "c": 8.07}, "sites": [["K", "2a", 0, 0, 0], ["Ag", "4d", 0, 0.5, 0.25], ["P", "2b", 0, 0, 0.5], ["S", "8i", 0.1836, 0.1836, 0.3581]], "relaxed_in": "PBE+D3", "starting_structure": "a measured one from the Crystallography Open Database", "before_relaxation": {"space_group": "I-42m", "cell": {"a": 6.647, "c": 8.169}, "sites": [["K", "2a", 0, 0, 0], ["Ag", "4d", 0, 0.5, 0.25], ["P", "2b", 0, 0, 0.5], ["S", "8i", 0.1813, 0.1813, 0.3602]]}}, "measured": ["Measured at an unlisted temperature: a = 6.647 Å and c = 8.169 Å (Wu and Bensch, Journal of Solid State Chemistry, 2008; COD 1509658). The relaxed volume is 2.7% smaller. In the measured cell, the relaxed fractional coordinates put every atom within 0.03 Å of its measured place."], "notes_on_the_results": {"notes": ["Relaxed KAg₂PS₄: space group I-42m, 8 atoms in the primitive cell, 21.94 Å³ per atom, 3.92 g/cm³", "Neighbours: K has 8 S (4 at 3.17 and 4 at 3.36 Å) [KS₈ triangular dodecahedron]. Ag has 4 S at 2.57 Å [AgS₄, with angles of 97 and 140°]. P has 4 S at 2.06 Å. S has 1 P at 2.06 Å, 2 Ag at 2.57 Å and 2 K at 3.17 and 3.36 Å. The shortest K–Ag distance is 3.87 Å.", "Formation energy: −0.509 eV per atom, from bcc K (space group Im-3m), fcc Ag (space group Fm-3m), black P (space group Cmce; measured enthalpies start from red P or else from white P, which lies higher) and orthorhombic S₈ (space group Fddd).", "Magnetism: no moments survive from a start with parallel spins.", "Band gap (PBE+D3): 1.10 eV, indirect, from the zone-boundary point k = (0, 0, 1) to Γ. The least direct gap is 1.61 eV, at the zone-boundary point k = (0, 0, 1). Here k is in the reciprocal axes of the conventional cell."]}, "run_times": {"this_calculation": ["PBE+D3 single point, 2 runs (8 atoms): 7 s (6×6×6 k-mesh) and 22 s (75 k-points, spin-polarised) on 4 vCPUs (Intel Xeon).", "PBE+D3 relaxation (8 atoms, 75 k-points, 6 steps): 9 s on 4 vCPUs (Intel Xeon).", "PBE+D3 single point with band energies, 2 runs (8 atoms, 75 k-points): 5 s (bands at 13 k-points) and 11 s (bands at 59 k-points) on 4 vCPUs.", "s-dftd3, D3 dispersion energies at several volumes (8 atoms): 1 s on 4 vCPUs (AMD EPYC).", "Together these used 3.7 vCPU-minutes."]}}